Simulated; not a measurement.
{"formula": "Ag2ZnGa", "space_group": "P4/mmm", "property": "relaxed structure and formation energy", "method": {"name": "r²SCAN", "program": "dft", "known_error": "On alloys and other crystals with few anions or none in our tests, it missed measured formation enthalpies by 0.05 eV per atom and volumes by 1.5% on average. Its competing phases and elements may have used any of our builds. Put on one zero, their energies agreed within 0.13 meV per atom in nine of ten, but about one magnetic run in fifty ended in another state."}, "notes": ["A learned potential took the relaxation's first steps, and DFT finished it. No distortion of lower symmetry was looked for, except any that an order of spins or orbitals brings, so the crystal may be unstable against one.", "The hull is built from a list of measured and predicted phases of these elements, in the same method. Most of those were relaxed by a learned potential and then loosely by DFT, which in a few left the potential's cell as it was.", "In our tests the cohesive energies of 22 transition metals missed by 0.4 eV per atom on average, and a compound carries its elements' errors in proportion.", "The states at the Fermi level are averaged over about 0.1 eV.", "The formation energy is relative to fcc Ag, hcp Zn and α-Ga."], "values": {"formation_energy_eV_per_atom": 0.039, "energy_above_hull_meV_per_atom": 74, "cohesive_energy_eV_per_atom": 2.47, "band_gap_eV": 0.0, "states_at_fermi_level_per_eV_per_atom": 0.23, "unenhanced_sommerfeld_coefficient_mJ_per_K2_per_mol_of_atoms": 0.54, "density_g_per_cm3": 8.99, "volume_Å3_per_atom": 16.21, "magnetic_order": "none", "dimensions_of_bonding": 3, "is_polar": false, "nearest_neighbours_Å": {"Ag–Zn": 2.73, "Ag–Ga": 2.8}, "neighbours": {"Ag": "4 Zn at 2.73 Å, 4 Ga at 2.80 Å and 6 Ag (1 at 2.98, 1 at 3.22 and 4 at 3.23 Å)", "Zn": "8 Ag at 2.73 Å and 2 Ga at 3.10 Å", "Ga": "8 Ag at 2.80 Å, 2 Zn at 3.10 Å and 4 Ga at 3.23 Å"}, "shortest_distances_of_other_pairs_Å": {"Zn–Zn": 3.23}, "lowest_mixture_of_other_formulas": [{"formula": "Ag4ZnGa", "space_group": "Pnma", "share_of_atoms": 0.545, "formation_energy_eV_per_atom": -0.036, "structure_is_from": "Alexandria"}, {"formula": "Ag6Zn7", "space_group": "R-3m", "share_of_atoms": 0.295, "formation_energy_eV_per_atom": -0.052, "structure_is_from": "Alexandria"}, {"formula": "Ga", "share_of_atoms": 0.159}], "energy_above_that_mixture_meV_per_atom": 74}, "structure": {"cell": {"a": 3.232, "c": 6.205}, "sites": [["Ag", "2g", 0, 0, 0.2402], ["Zn", "1c", 0.5, 0.5, 0], ["Ga", "1d", 0.5, 0.5, 0.5]], "relaxed_in": "r²SCAN", "before_relaxation": {"source": "a calculated one from the Alexandria database", "space_group": "P4/mmm", "cell": {"a": 3.328, "c": 6.125}, "sites": [["Ag", "2g", 0, 0, 0.2416], ["Zn", "1c", 0.5, 0.5, 0], ["Ga", "1d", 0.5, 0.5, 0.5]]}}, "notes_on_the_results": {"notes": ["Another structure of this formula, one from Alexandria in space group Imm2, lies 43 meV per atom below the crystal. That structure has a formation energy of −0.004 eV per atom and 16.3 Å³ per atom, and is listed with 4 atoms in its primitive cell. On its own mesh of k-points, that structure's gap is zero in r²SCAN.", "No lower state came from starting with parallel spins."]}, "run_times": {"relaxation_and_ground_state": ["The learned potential PET-MAD, first guess at the structure, which DFT may not use (4 atoms): 9 s on 4 vCPUs (AMD EPYC).", "r²SCAN single point, 4 runs (4 atoms): from 5 s (486 k-points, light settings) to 8 s (486 k-points, spin-polarised, light settings) on 4 vCPUs (Intel Xeon), summing to 27 s.", "r²SCAN relaxation (4 atoms, 576 k-points, 6 steps): 14 s on 4 vCPUs (Intel Xeon).", "r²SCAN relaxation (4 atoms, 3,136 k-points, 8 steps): 13 s on 16 vCPUs (Intel Xeon).", "r²SCAN single point with band energies (4 atoms, 648 k-points, bands at 306 k-points): 15 s on 4 vCPUs (Intel Xeon).", "Together these used 7.8 vCPU-minutes."]}}